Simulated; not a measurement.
{"formula": "Y2MgSb4", "space_group": "P-4m2", "property": "electric field gradients and quadrupole couplings", "method": {"name": "r²SCAN+rVV10", "program": "dft", "known_error": "In our tests on 74 crystals, 83 quadrupole couplings of various elements lay typically 10% from the measured ones, and within 25% four times in five, though small ones can be far off."}, "notes": ["The gradients are for atoms at rest. Vzz is the tensor's principal value of largest size. A coupling is the size of eQVzz/h, for the isotope's tabulated quadrupole moment Q (Stone, IAEA, INDC(NDS)-0833, 2021). A site's number counts its element's sites in the structure's order.", "Spin–orbit coupling is left out, which can move the gradients at and beside Sb. In our tests it moved some heavy elements' by next to nothing, and Bi's in Bi₂Se₃ by over half."], "caution": "Some of these results are doubtful; see the notes after them.", "structure": {"cell": {"a": 4.199, "c": 11.112}, "sites": [["Y", "2g", 0, 0.5, 0.2749], ["Mg", "1a", 0, 0, 0], ["Sb", "1c", 0.5, 0.5, 0.5], ["Sb", "1d", 0, 0, 0.5], ["Sb", "2g", 0, 0.5, 0.8272]], "relaxed_in": "r²SCAN+rVV10", "starting_structure": "a calculated one from the Alexandria database"}, "values": {"sites": {"Y": {"Vzz_1e21_V_per_m2": 4.07, "asymmetry": 0.39}, "Mg": {"Vzz_1e21_V_per_m2": -0.63, "asymmetry": 0.0, "isotope": "25Mg", "quadrupole_coupling_size_MHz": 3.05, "highest_NQR_line_MHz": 0.914}, "Sb1": {"Vzz_1e21_V_per_m2": -41.9, "asymmetry": 0.0, "Vzz_axis": "along c", "isotope": "121Sb", "quadrupole_coupling_size_MHz": 550, "highest_NQR_line_MHz": 165}, "Sb2": {"Vzz_1e21_V_per_m2": -40.8, "asymmetry": 0.0, "Vzz_axis": "along c", "isotope": "121Sb", "quadrupole_coupling_size_MHz": 536, "highest_NQR_line_MHz": 161}, "Sb3": {"Vzz_1e21_V_per_m2": 2.93, "asymmetry": 0.89, "Vzz_axis": "along c", "isotope": "121Sb", "quadrupole_coupling_size_MHz": 38.5, "highest_NQR_line_MHz": 10.4}}}, "ground_state": {"method": "r²SCAN+rVV10", "program": "dft", "energy_above_hull_meV_per_atom": 67, "magnetic_order": "none"}, "notes_on_the_results": {"notes": ["At Sb3, a coarser mesh of k-points changes the gradient by 6%.", "By Löwdin's projections, Sb1's p orbital along the axis of Vzz holds 1.44 electrons, and the two across it 1.00 each on average; Sb2's p orbital along the axis of Vzz holds 1.43 electrons, and the two across it 1.00 each on average; Sb3's p orbital along the axis of Vzz holds 1.46 electrons, and the two across it 1.41 each on average. These counts move charge from anions to cations, so they compare only between sites with like neighbours, and to about 0.03 electron. In our tests such counts followed large changes of a gradient, but not always those of about 10%.", "At Y and Mg, a coarser mesh of k-points may change the gradient by up to a quarter, or by 0.04 × 10²¹ V/m² where it is small.", "Where the asymmetry is near 1, Vzz's sign and axis say little."]}, "run_times": {"this_property": ["r²SCAN+rVV10 single point with electric field gradients, 2 runs (7 atoms): 12 s (968 k-points) and 20 s (1,960 k-points) on 16 vCPUs (AMD EPYC).", "r²SCAN+rVV10 single point (7 atoms, 432 k-points): 30 s on 4 vCPUs (AMD EPYC).", "Together these used 11 vCPU-minutes."]}}